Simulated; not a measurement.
{"formula": "C12H7Cl3", "space_group": "Cc", "property": "spin–orbit splittings at the band edges", "method": {"name": "r²SCAN with spin–orbit coupling", "program": "dft", "known_error": "In our tests on 11 semiconductors with no atom heavier than tellurium, r²SCAN's split-off energies were typically 5% under the measured ones (in Carrier and Wei, arXiv:cond-mat/0403409), while its gaps are usually too narrow, and its spin splittings have had only one test against measurement (Sakano et al., arXiv:1205.3005)."}, "notes": ["The bands, and so the gap, were made self-consistent with spin–orbit coupling, with no atom moved.", "Coordinates of k are in the reciprocal axes of the conventional cell.", "The remaining notes are on the crystal's structure and ground state.", "In a crystal of molecules, the gap in r²SCAN+rVV10 was typically 35 to 45% narrower than by G₀W₀ in our tests."], "structure": {"cell": {"a": 3.788, "b": 17.282, "c": 15.627, "beta": 94.41}, "sites": [["C", "4a", 0, 0.0005, 0], ["C", "4a", 0.047, 0.0589, 0.0607], ["C", "4a", 0.105, 0.0139, 0.9183], ["C", "4a", 0.1321, 0.2665, 0.1016], ["C", "4a", 0.1683, 0.3158, 0.1726], ["C", "4a", 0.1913, 0.1306, 0.0407], ["C", "4a", 0.2423, 0.189, 0.1097], ["C", "4a", 0.2569, 0.0836, 0.8968], ["C", "4a", 0.2959, 0.142, 0.9578], ["C", "4a", 0.3191, 0.29, 0.2512], ["C", "4a", 0.3975, 0.1649, 0.1894], ["C", "4a", 0.4377, 0.2144, 0.2592], ["H", "4a", 0.0602, 0.3061, 0.8199], ["H", "4a", 0.3448, 0.0915, 0.8331], ["H", "4a", 0.3441, 0.3295, 0.3051], ["H", "4a", 0.3819, 0.4459, 0.0158], ["H", "4a", 0.4182, 0.1961, 0.9413], ["H", "4a", 0.4878, 0.1055, 0.1961], ["H", "4a", 0.4648, 0.4513, 0.6247], ["Cl", "4a", 0.0184, 0.4103, 0.1653], ["Cl", "4a", 0.047, 0.0583, 0.3412], ["Cl", "4a", 0.4367, 0.1979, 0.5059]], "relaxed_in": "r²SCAN+rVV10", "starting_structure": "a measured one from the Crystallography Open Database"}, "values": {"r²SCAN_gap_without_the_coupling_eV": 3.34, "r²SCAN_gap_with_the_coupling_eV": 3.34, "valence_top_at": "Γ", "conduction_bottom_at": "near k = (0.5, 0.06, 0.11)", "valence_spin_splitting_meV": 0, "valence_spin_splitting_coefficient_α_eV_Å": "under 0.05", "conduction_spin_splitting_meV": 0}, "ground_state": {"method": "r²SCAN+rVV10", "program": "dft", "energy_above_hull_meV_per_atom": 190, "magnetic_order": "none"}, "notes_on_the_results": {"notes": ["Without the coupling, neither edge is a threefold level that lies clear of the other bands, so no split-off energy is given.", "Spins at the valence edge: the band's two branches lie within 1 meV of each other. Near Γ they have no splitting that is linear in k, or one with a coefficient under 0.05 eV Å.", "Spins at the conduction edge: the band's two branches lie within 1 meV of each other. The edge lies 0.168 Å⁻¹ from the zone-boundary point k = (0.5, 0.5, 0), where time reversal makes them meet, and 4.7 meV lower than the band there. That is more than the splitting, so the edge has been moved by something else, and no linear coefficient describes it."]}, "run_times": {"this_property": ["r²SCAN single point (44 atoms, 20 k-points): 19 s on 4 vCPUs (Intel Xeon).", "r²SCAN single point (44 atoms, 96 k-points): 25 s on 16 vCPUs (Intel Xeon).", "r²SCAN single point with band energies, 2 runs (44 atoms, 20 k-points): 10 s (bands at 21 k-points) and 29 s (bands at 68 k-points) on 16 vCPUs.", "r²SCAN+SOC single point with band energies (44 atoms, 20 k-points, with a search for the band edges over many further k-points): 62 s on 16 vCPUs (AMD EPYC).", "Together these used 35 vCPU-minutes."]}}